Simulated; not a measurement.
{"formula": "Sc2O2S", "space_group": "P6_3/mmc", "property": "infrared spectrum", "method": {"name": "r²SCAN, from the harmonic vibrations at Γ and the Born charges", "program": "dft", "known_error": "In our tests of r²SCAN on 200 measured infrared and Raman lines of 41 crystals, half of the frequencies were within 1.6% and nine in ten within 7%, soft ones worst, but no intensity was compared with a measurement."}, "notes": ["By symmetry, the optical modes are 2A1g + 2E1g + 3E2g, seen in Raman spectra alone; 2A2u + 2E1u, seen in infrared spectra alone; and 3B1g + 2B2u + 2E2u, seen in neither.", "The lines are at their harmonic, transverse frequencies. Stability away from Γ wasn't calculated. Only some are described one by one, mostly the strongest. Intensities are areas, averaged over directions and for a mole of the formula as it's written. A relative one has the largest as 100, and is null where symmetry forbids the line. Brackets give the direction of the field that is absorbed. Only the main shares of the kinetic energy are given. A line with no motion named may still stretch bonds.", "The remaining notes are on the crystal's structure and ground state.", "The gap in r²SCAN is typically 20 to 30% too narrow, by our tests."], "structure": {"cell": {"a": 3.528, "c": 12.544}, "sites": [["Sc", "4f", "1/3", "2/3", 0.1066], ["O", "4f", "1/3", "2/3", 0.5652], ["S", "2b", 0, 0, 0.25]], "relaxed_in": "r²SCAN", "starting_structure": "a measured one from the Crystallography Open Database"}, "values": {"infrared_active_lines": 4, "strongest_line_cm-1": 418, "its_intensity_km_per_mol": 2743, "total_intensity_km_per_mol": 5125, "highest_polar_longitudinal_frequency_cm-1": 620, "lines": [{"frequency_cm-1": 99, "symmetry": "E2u", "relative_intensity": null, "raman_active": false, "kinetic_energy": "Sc 77%, O 23%"}, {"frequency_cm-1": 239, "symmetry": "E1u (⊥ c)", "relative_intensity": 20, "raman_active": false, "kinetic_energy": "S 78%, Sc 19%"}, {"frequency_cm-1": 274, "symmetry": "A2u (∥ c)", "relative_intensity": 41, "raman_active": false, "kinetic_energy": "S 58%, Sc 36%"}, {"frequency_cm-1": 418, "symmetry": "E1u (⊥ c)", "relative_intensity": 100, "raman_active": false, "kinetic_energy": "O 77%, Sc 22%", "motion": "stretches Sc–O"}, {"frequency_cm-1": 461, "symmetry": "A2u (∥ c)", "relative_intensity": 26, "raman_active": false, "kinetic_energy": "O 73%, S 21%", "motion": "stretches Sc–O"}, {"frequency_cm-1": 623, "symmetry": "B2u", "relative_intensity": null, "raman_active": false, "kinetic_energy": "O 70%, Sc 30%", "motion": "stretches Sc–O"}], "all_absorbing_lines_cm-1": [239, 274, 418, 461], "their_relative_intensities": [20, 41, 100, 26]}, "ground_state": {"method": "r²SCAN", "program": "dft", "energy_above_hull_meV_per_atom": 0, "magnetic_order": "none"}, "notes_on_the_results": {"notes": ["The Born charges, as means over directions and each element's atoms, are 3.84 for Sc, −2.75 for O and −2.19 for S."]}, "run_times": {"this_property": ["r²SCAN DFPT Γ-point phonons, permittivity and Born charges with their ground state (10 atoms, 98 k-points, 128-point k-mesh for the field's response in a reduced basis): 39 s on 16 vCPUs (AMD EPYC)."]}}